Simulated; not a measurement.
{"material": "amorphous SiO₂/largely crystalline HfO₂ with an oxide layer of 75% Ce and 25% V", "family": "dipole layers between amorphous silica and largely crystalline hafnia", "design": {"dopant": "V", "codopant": "Ce", "share": 75}, "added_cations_1e14_per_cm2": {"Ce": 5.44, "V": 1.81}, "method": "Learned potentials made this structure. NEP89 quenched the two films, and PET-MAD relaxed them, and then, with every mass set to 25 u, melted the middle of the stack at 5000 K, held it at 3200 K for 4.5 ps, cooled it to 1400 K in 9 ps and then to 100 K, and relaxed it. r²SCAN at 500 eV (PAW, Γ point, dipole correction) then relaxed it for up to 12 steps, towards 0.12 eV/Å. Atoms tagged 0 stayed where the potentials put them, and those tagged 2 moved as one body. The undoped stacks' and crystalline oxides' values were calculated beforehand in the DFT code, with the same PAW files. A threshold shift is the vacuum step of a blank, which is the same stack with a layer of HfO₂, less this stack's.", "check_against_measurements": "This method missed its check: for six elements, differences between mean shifts were 0.32 V off, where 0.25 was allowed and predicting no change gives 0.44. That supports a large change's direction, and not its size. The other quantities are unchecked. No measured shift was compared for Ce. No measured shift was compared for V.", "limits": "There is no silicon channel, gate metal or fixed charge, and the layer was put at the interface by hand. The potentials have no explicit long-range electrostatics. PET-MAD's energies favour large dipoles more than r²SCAN's do, so it probably exaggerates differences between layers. The slab's free faces can set its gap. The melt's height is fixed by an assumed volume for each oxide, which the added thickness mostly repeats.", "note": "This is one small glass. Its step scatters from glass to glass by 0.6 to 1.2 V, depending on the layer, so only the mean of many is a prediction. A state's shares are as the DFT code divides it among the atoms, and another division would give other shares.", "zero_of_the_shifts": "The blank only adds HfO₂ to HfO₂, which should shift nothing, yet its vacuum step lies 0.26 ± 0.05 V from that of the stack with no layer, for an unknown cause. So the zero of these shifts is unsure by about that much, and those from the blank were mostly more negative than the measured ones.", "threshold_shift_of_all_cells_V": {"mean": -0.461, "standard_error": 0.061, "cells": 122, "mean_from_the_stack_with_no_layer": -0.198}, "r2SCAN": {"vacuum_step_hafnia_less_silica_eV": -1.546, "slab_gap_eV": 1.664, "highest_filled_state_shares": {"Si": 0.0, "O": 0.95, "Hf": 0.05, "Ce": 0.0, "V": 0.0}, "lowest_empty_state_shares": {"Si": 0.0, "O": 0.03, "Hf": 0.0, "Ce": 0.97, "V": 0.0}, "threshold_shift_V": -0.759, "largest_force_left_eV_per_angstrom": 0.082, "dopants": {"Ce": {"effective_coordination_number": 4.61, "oxygen_bond_angstrom": 2.2, "share_of_its_oxygens_on_Si": 0.32, "share_of_its_oxygens_on_Hf": 0.32}, "V": {"effective_coordination_number": 3.92, "oxygen_bond_angstrom": 1.718, "share_of_its_oxygens_on_Si": 0.12, "share_of_its_oxygens_on_Hf": 0.25}}, "Si_O_Si_bridges": 44, "oxygens_on_one_Si": 8, "O_O_bonds": 0}, "structure_from_the_learned_potentials": {"cell_angstrom": [10.5, 10.5, 30.0], "elements": "Si O Si Si Si O O Si O O Si O O O O O Si O Si O O O O Si O Si Si O O O O Si O O O Si Si Si O O O Si Si Si Si O Si O O O O O O Si O O Si O O O O O O O O O Si O O Si O O Hf Hf O O O O Hf O Hf O O O O O O O Hf O O O O Hf Hf O O O Hf Hf O O Hf Hf O O O Hf O O O O O O O Hf Hf O Hf O O O O O O O O Hf O Hf O Hf Hf O O Hf O Hf O Hf O Hf Hf O Ce O O O Ce O O O O Ce O O O O Ce O Ce O O O O O Ce V V", "tags": "0001010000011000011101010110001101000011101101101010110000110100111010112122212111221112112122221221222122112211222122111122111212112112212211111111111111111111111111111", "positions_angstrom": [[4.517, 4.554, 6.355], [3.075, 4.313, 7.048], [4.161, 9.939, 6.372], [5.207, 10.348, 13.416], [8.043, 7.101, 6.438], [4.628, 0.68, 10.261], [4.951, 3.144, 5.699], [3.866, 0.668, 8.853], [1.1, 3.578, 8.715], [8.564, 9.489, 8.804], [5.426, 1.963, 6.716], [9.858, 8.057, 10.784], [6.726, 2.602, 10.728], [9.339, 2.092, 8.443], [1.422, 2.11, 6.608], [8.844, 5.83, 5.841], [1.598, 0.598, 7.188], [1.686, 10.417, 18.821], [2.893, 3.341, 12.031], [10.31, 0.277, 10.604], [9.036, 8.365, 6.5], [5.261, 5.296, 12.265], [6.899, 2.22, 7.281], [4.721, 4.687, 13.678], [2.257, 0.732, 8.667], [6.39, 5.942, 11.334], [9.249, 9.51, 10.339], [7.51, 6.721, 7.935], [4.508, 1.939, 8.07], [8.569, 0.456, 6.546], [2.003, 9.331, 14.441], [7.569, 8.738, 12.521], [5.689, 4.797, 7.462], [2.312, 7.472, 12.471], [2.621, 10.382, 6.153], [6.006, 6.187, 8.234], [9.541, 4.578, 6.557], [8.461, 1.982, 7.062], [4.702, 0.232, 14.874], [5.824, 6.068, 9.829], [6.91, 7.373, 11.895], [9.264, 9.726, 7.336], [2.349, 6.075, 13.334], [2.572, 9.036, 12.958], [1.624, 3.633, 7.162], [1.793, 2.193, 11.633], [0.906, 0.762, 11.746], [5.227, 0.574, 5.901], [6.618, 9.521, 13.579], [0.638, 4.596, 6.298], [8.795, 8.23, 13.454], [5.017, 7.252, 7.513], [8.824, 10.337, 18.925], [5.28, 1.92, 11.111], [9.304, 4.631, 8.19], [4.519, 5.859, 5.364], [5.155, 7.275, 5.887], [0.322, 10.137, 7.381], [7.952, 9.753, 11.324], [4.123, 3.081, 10.973], [6.736, 7.377, 5.503], [6.894, 9.525, 17.079], [4.384, 8.617, 5.466], [4.37, 9.854, 8.012], [5.447, 1.193, 12.55], [9.478, 3.412, 10.594], [8.04, 3.332, 11.438], [8.979, 3.137, 6.04], [5.96, 4.446, 14.637], [10.008, 3.449, 9.075], [2.193, 4.855, 12.179], [7.709, 4.976, 11.419], [3.547, 2.936, 23.116], [1.78, 6.651, 20.549], [8.79, 1.525, 22.63], [3.549, 1.563, 24.59], [1.799, 4.053, 22.814], [5.331, 5.045, 19.121], [0.048, 2.939, 23.111], [6.989, 2.645, 20.966], [5.281, 1.246, 20.537], [0.005, 2.658, 20.954], [5.295, 1.525, 22.63], [3.544, 6.823, 24.561], [3.544, 9.596, 17.157], [7.038, 0.108, 20.682], [0.168, 8.94, 17.04], [1.802, 9.31, 22.802], [5.286, 6.537, 20.477], [8.688, 3.869, 15.552], [7.047, 4.384, 24.634], [8.781, 7.844, 18.936], [3.544, 4.381, 24.636], [0.05, 8.193, 23.082], [5.295, 5.532, 24.2], [8.796, 4.051, 22.819], [8.724, 5.093, 18.968], [3.553, 9.619, 24.62], [8.8, 0.269, 24.208], [10.491, 9.189, 19.202], [5.295, 4.051, 22.824], [0.049, 4.384, 24.629], [7.05, 8.19, 23.086], [3.703, 3.814, 19.129], [0.046, 6.823, 24.554], [5.293, 6.778, 22.608], [3.282, 5.376, 20.372], [8.783, 6.52, 20.45], [5.304, 9.308, 22.805], [1.799, 6.783, 22.604], [0.067, 0.138, 20.722], [6.753, 1.944, 15.83], [7.044, 1.565, 24.591], [0.051, 9.621, 24.62], [0.049, 1.564, 24.581], [8.79, 1.214, 20.499], [3.551, 8.191, 23.084], [7.044, 6.824, 24.562], [7.059, 3.956, 19.339], [3.481, 0.126, 20.63], [5.295, 2.464, 18.878], [3.126, 4.262, 17.264], [8.791, 6.78, 22.604], [7.054, 9.62, 24.625], [7.069, 5.41, 20.811], [1.793, 7.756, 18.874], [8.731, 2.575, 19.0], [1.799, 5.532, 24.192], [3.694, 5.838, 14.202], [7.044, 2.937, 23.117], [1.776, 2.82, 19.068], [7.067, 9.156, 19.175], [8.797, 5.531, 24.195], [1.558, 3.607, 14.954], [7.057, 7.9, 20.905], [5.302, 0.269, 24.209], [1.803, 1.527, 22.628], [10.357, 3.807, 19.144], [8.799, 9.308, 22.803], [1.802, 0.269, 24.206], [3.525, 7.902, 20.951], [1.767, 1.315, 20.473], [3.527, 9.153, 19.173], [0.574, 1.966, 16.598], [8.6, 9.152, 15.769], [0.21, 5.39, 20.401], [8.281, 2.647, 12.854], [9.379, 0.373, 15.344], [0.542, 6.569, 16.493], [3.076, 1.764, 16.53], [0.183, 1.003, 13.153], [9.24, 6.965, 15.939], [1.088, 6.321, 14.319], [9.879, 2.504, 14.364], [1.923, 10.015, 11.842], [3.813, 3.35, 13.41], [3.609, 2.646, 20.947], [5.26, 7.893, 19.018], [5.187, 0.672, 16.841], [5.28, 10.377, 18.952], [1.694, 10.464, 16.32], [0.585, 4.559, 17.386], [6.751, 4.183, 17.288], [0.023, 7.933, 20.92], [9.872, 4.754, 13.1], [4.173, 9.278, 12.792], [9.863, 6.477, 12.382], [7.033, 3.605, 15.787], [1.891, 3.179, 16.513]]}, "structure_after_r2SCAN": {"cell_angstrom": [10.5, 10.5, 30.0], "elements": "Si O Si Si Si O O Si O O Si O O O O O Si O Si O O O O Si O Si Si O O O O Si O O O Si Si Si O O O Si Si Si Si O Si O O O O O O Si O O Si O O O O O O O O O Si O O Si O O Hf Hf O O O O Hf O Hf O O O O O O O Hf O O O O Hf Hf O O O Hf Hf O O Hf Hf O O O Hf O O O O O O O Hf Hf O Hf O O O O O O O O Hf O Hf O Hf Hf O O Hf O Hf O Hf O Hf Hf O Ce O O O Ce O O O O Ce O O O O Ce O Ce O O O O O Ce V V", "tags": "0001010000011000011101010110001101000011101101101010110000110100111010112122212111221112112122221221222122112211222122111122111212112112212211111111111111111111111111111", "positions_angstrom": [[4.517, 4.554, 6.355], [3.075, 4.313, 7.048], [4.161, 9.939, 6.372], [5.028, 10.492, 13.323], [8.043, 7.101, 6.438], [4.602, 0.688, 10.267], [4.951, 3.144, 5.699], [3.866, 0.668, 8.853], [1.1, 3.578, 8.715], [8.564, 9.489, 8.804], [5.426, 1.963, 6.716], [9.682, 8.06, 10.872], [6.572, 2.715, 10.616], [9.339, 2.092, 8.443], [1.422, 2.11, 6.608], [8.844, 5.83, 5.841], [1.598, 0.598, 7.188], [1.122, 10.373, 18.646], [2.655, 3.381, 11.85], [10.073, 0.314, 10.74], [9.036, 8.365, 6.5], [5.025, 5.265, 12.188], [6.899, 2.22, 7.281], [4.414, 4.653, 13.572], [2.257, 0.732, 8.667], [6.194, 5.951, 11.344], [9.101, 9.503, 10.384], [7.51, 6.721, 7.935], [4.508, 1.939, 8.07], [8.569, 0.456, 6.546], [1.83, 9.271, 14.254], [7.313, 8.777, 12.503], [5.689, 4.797, 7.462], [2.361, 7.539, 12.229], [2.621, 10.382, 6.153], [6.006, 6.187, 8.234], [9.541, 4.578, 6.557], [8.461, 1.982, 7.062], [4.349, 0.339, 14.719], [5.749, 6.082, 9.812], [6.639, 7.384, 11.953], [9.264, 9.726, 7.336], [2.175, 6.157, 13.056], [2.482, 9.082, 12.779], [1.624, 3.633, 7.162], [1.528, 2.269, 11.462], [0.759, 0.816, 11.768], [5.227, 0.574, 5.901], [6.419, 9.645, 13.551], [0.638, 4.596, 6.298], [8.506, 8.257, 13.465], [5.017, 7.252, 7.513], [8.297, 10.271, 18.729], [5.153, 2.009, 11.051], [9.304, 4.631, 8.19], [4.519, 5.859, 5.364], [5.155, 7.275, 5.887], [0.322, 10.137, 7.381], [7.729, 9.726, 11.271], [3.928, 3.09, 10.853], [6.736, 7.377, 5.503], [6.386, 9.46, 16.915], [4.384, 8.617, 5.466], [4.37, 9.854, 8.012], [5.336, 1.37, 12.53], [9.357, 3.499, 10.558], [7.901, 3.373, 11.353], [8.979, 3.137, 6.04], [5.633, 4.329, 14.528], [10.008, 3.449, 9.075], [2.005, 4.918, 11.94], [7.536, 5.008, 11.474], [2.969, 2.865, 22.951], [1.225, 6.592, 20.394], [8.212, 1.454, 22.466], [2.971, 1.492, 24.426], [1.222, 3.982, 22.649], [4.772, 4.984, 18.985], [-0.53, 2.868, 22.947], [6.412, 2.57, 20.811], [4.722, 1.168, 20.385], [-0.554, 2.595, 20.771], [4.718, 1.454, 22.465], [2.967, 6.752, 24.396], [2.996, 9.609, 16.97], [6.497, 0.042, 20.505], [-0.248, 8.815, 16.869], [1.224, 9.239, 22.637], [4.722, 6.492, 20.316], [8.298, 3.812, 15.533], [6.47, 4.313, 24.47], [8.221, 7.784, 18.735], [2.966, 4.31, 24.472], [-0.527, 8.122, 22.918], [4.718, 5.46, 24.035], [8.218, 3.98, 22.655], [8.156, 5.024, 18.832], [2.975, 9.548, 24.456], [8.222, 0.198, 24.043], [9.962, 9.13, 19.036], [4.717, 3.98, 22.659], [-0.528, 4.313, 24.464], [6.472, 8.119, 22.922], [3.156, 3.765, 19.045], [-0.531, 6.752, 24.389], [4.715, 6.707, 22.443], [2.732, 5.319, 20.269], [8.223, 6.465, 20.275], [4.727, 9.237, 22.64], [1.222, 6.712, 22.439], [-0.49, 0.066, 20.561], [6.444, 1.799, 15.724], [6.467, 1.494, 24.427], [-0.526, 9.55, 24.456], [-0.528, 1.494, 24.416], [8.243, 1.147, 20.328], [2.974, 8.12, 22.919], [6.467, 6.753, 24.398], [6.499, 3.897, 19.218], [2.915, 0.064, 20.444], [4.708, 2.39, 18.734], [2.591, 4.323, 17.192], [8.214, 6.709, 22.44], [6.476, 9.549, 24.461], [6.508, 5.362, 20.666], [1.281, 7.683, 18.7], [8.172, 2.512, 18.844], [1.221, 5.46, 24.028], [3.405, 5.829, 14.073], [6.467, 2.866, 22.952], [1.233, 2.768, 18.875], [6.513, 9.088, 19.017], [8.219, 5.46, 24.03], [1.144, 3.748, 14.919], [6.492, 7.841, 20.728], [4.725, 0.198, 24.044], [1.225, 1.456, 22.464], [9.793, 3.764, 18.984], [8.222, 9.237, 22.638], [1.225, 0.198, 24.041], [2.956, 7.859, 20.781], [1.201, 1.252, 20.294], [2.958, 9.101, 18.978], [0.082, 2.017, 16.452], [8.232, 9.047, 15.763], [-0.343, 5.334, 20.235], [8.112, 2.564, 12.71], [9.246, 0.162, 15.239], [0.33, 6.444, 16.241], [2.597, 1.77, 16.32], [0.276, 1.075, 13.292], [9.043, 6.827, 15.645], [0.854, 6.446, 13.95], [9.585, 2.541, 14.309], [1.812, 10.1, 11.715], [3.469, 3.349, 13.285], [3.029, 2.572, 20.796], [4.695, 7.832, 18.838], [4.721, 0.62, 16.724], [4.741, 10.306, 18.8], [1.139, 10.438, 16.013], [0.068, 4.629, 17.294], [6.202, 4.035, 17.169], [-0.534, 7.875, 20.737], [9.603, 4.67, 13.174], [4.067, 9.41, 12.622], [9.51, 6.439, 12.474], [6.654, 3.47, 15.703], [1.485, 3.152, 16.429]]}, "run_times": ["melt and quench of 2 cells with the learned potential PET-MAD, 64 runs (169 atoms): 2,076 to 7,426 s each on 4 vCPUs (AMD EPYC, Intel Xeon).", "r²SCAN relaxation, 126 runs (169 atoms): 527 to 4,284 s each on 16 vCPUs (AMD EPYC, Intel Xeon).", "HSE06 single point, 4 runs (169 atoms): 1,064 to 1,341 s each on 16 vCPUs (AMD EPYC, Intel Xeon).", "r²SCAN relaxation, with no result as it passed its time limit: 21,604 s on 16 vCPUs (Intel Xeon)."]}